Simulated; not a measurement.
{"formula": "Ca3BiN", "space_group": "P6_3/mmc", "property": "effective masses", "method": {"name": "r²SCAN+rVV10 without spin–orbit coupling or phonons, as the bare bands' conductivity masses, averaged over each edge's carriers at 300 K", "program": "The DFT code and BoltzTraP2 26.3.1", "known_error": "Without spin–orbit coupling, masses in compounds of Tl, Pb, Bi, Po or At can be far off, and in our tests on two lead chalcogenides were about four times the measured ones or more."}, "notes": ["A carrier's mass is the harmonic mean over directions.", "The distance to the next band is the least at one k-point, among the states within 0.1 eV of the edge.", "Spin–orbit coupling on its heavy atoms can change the masses markedly.", "The remaining notes are on the crystal's structure and ground state.", "Without spin–orbit coupling, the gap in r²SCAN+rVV10 of a compound of Pb, Bi or Po can be far wider than the real one, as it is in PbTe and Bi₂Te₃.", "With spin–orbit coupling a gap in r²SCAN+rVV10 is usually too narrow, so it needn't be nearer the real one than the gap without."], "structure": {"cell": {"a": 6.89, "c": 5.968}, "sites": [["Ca", "6h", 0.8486, 0.6972, 0.25], ["Bi", "2c", "1/3", "2/3", 0.25], ["N", "2a", 0, 0, 0]], "relaxed_in": "r²SCAN+rVV10", "starting_structure": "a calculated one from the Alexandria database"}, "values": {"electron_mass_mₑ": 0.19, "electron_masses_by_direction_mₑ": {"in the ab plane": 0.31, "along c": 0.1}, "electron_density_of_states_mass_mₑ": 0.19, "effective_density_of_conduction_states_at_300_K_per_cm3": 2.1e+18, "conduction_bottom_at": "Γ", "distance_to_the_next_conduction_band_eV": 0.3, "hole_mass_mₑ": 0.21, "hole_masses_by_direction_mₑ": {"in the ab plane": 0.48, "along c": 0.1}, "hole_density_of_states_mass_mₑ": 0.25, "effective_density_of_valence_states_at_300_K_per_cm3": 3.2e+18, "valence_top_at": "Γ", "distance_to_the_next_valence_band_eV": 0.31}, "ground_state": {"method": "r²SCAN+rVV10", "program": "dft", "energy_above_hull_meV_per_atom": 58, "magnetic_order": "none"}, "notes_on_the_results": {"notes": ["The remaining notes are on the crystal's structure and ground state.", "The crystal lies 58 meV per atom above another structure of this formula, a measured one (COD 1527230) in space group Pm-3m."]}, "run_times": {"this_property": ["r²SCAN+rVV10 single point with band energies (10 atoms, 150 k-points, bands at 28 k-points): 11 s on 4 vCPUs (AMD EPYC).", "r²SCAN+rVV10 single point with band energies, 5 runs (10 atoms, 150 k-points): from 8 s (bands at 49 k-points) to 13 s (bands at 320 k-points) on 16 vCPUs (AMD EPYC), summing to 54 s.", "BoltzTraP2, band interpolation and Boltzmann transport (10 atoms, 5 bands, 249 irreducible k-points): 10 s on 4 vCPUs (AMD EPYC).", "Together these used 16 vCPU-minutes."]}}